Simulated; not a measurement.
{"property": "XPS core-level shifts at a defect", "host": "crystalline InGaZnO₄, with Ga and Zn ordered in rows", "formula": "InGaZnO4", "space_group": "P2/m", "defect": "Sn on a site of Ga next to an interstitial O", "symbol": "Sn_Ga–O_i(-1)", "charge": -1, "series": ["Core-level shifts of Sn in crystalline InGaZnO₄, with Ga and Zn ordered in rows", "Core-level shifts of the host's atoms around a guest on a site of Ga next to an interstitial O in crystalline InGaZnO₄, with Ga and Zn ordered in rows"], "method": "Every value is calculated by DFT, and not measured, in the plane-wave PAW program VASP 6.6.1. The cell has 168 sites, on a lattice from r²SCAN in our DFT code, with one mean-value k-point, a cutoff of 410 eV, a finer grid for the density than usual and the PAW files Ga_d_GW, In_d, O, Sn_d and Zn. The start is the lowest state of this charge in an earlier search of many sites, shapes and spins, in r²SCAN and HSE06. Its relaxation is in the meta-GGA r²SCAN, as a closed shell. That state's bonds, charges and core levels are used to choose at most three atoms, within 5.5 Å of the defect. On that structure, r²SCAN, the screened hybrid HSE06 and the GGA PBEsol give each one's binding energy as the difference of two total energies (ΔSCF), without and with a whole core hole. Its electron leaves the cell, the valence electrons relax, and the atoms and the other core electrons are held. The hole has no spin, and there is no spin–orbit coupling. Such an energy holds a constant of the PAW file, so only its shift is given, from a reference in the same supercell. Our own code aligns each cell with the perfect one by its far atoms' core levels, and takes out the potential of a charged defect's images, as Kumagai and Oba's point charges (Phys. Rev. B 89, 195205) in the crystal's calculated static permittivity. Bader charges are from critic2, with the smooth valence density summed in the whole density's basins, so they can differ from all-electron ones. The warm-ups start from neutral atoms' density, which in a charged cell draws a harmless warning from VASP's mixer (BRMIX).", "definitions": "A positive shift is to a higher binding energy. It's that between two peaks of one sample, with one Fermi level, in the limit of few defects. A defect that moves the Fermi level also moves all the peaks together, which isn't counted. A charged defect's own potential is counted, with no screening by free carriers or by a nearby defect of the other sign. The initial-state part is from the Kohn–Sham core level in the ground state, and the screening part is the rest, which is negative where the electrons screen the hole better than at the reference. The final state is the one that an SCF with a closed shell reached, and there are no satellites, widths or intensities. Few atoms lie beside a dilute defect, so a shift doesn't show that its peak could be seen. A small v is a vacancy.", "lab_check": "This method missed its lab check, whose mark was a mean miss of 25%. On 36 shifts of a host's atom with one or two known bonds changed, r²SCAN's mean miss was 0.63 eV, or 56% of the measured shifts' mean size (59% in HSE06 and 52% in PBEsol). Of the 34 that were measured at 0.3 eV or more, it gave 33 the right sign and 1 almost no shift, but it gave the smaller shift of Si–H in silicon the wrong sign. All are lines of O, C, Si, Ge or As, so no metal's line was checked, and none was measured at a lone defect in a bulk crystal. They are of the same bond at a surface, at an interface or in a film, where its strain, screening and charge differ. Our shift was too large in 13 of the 14 where our defect was charged (mostly O–H), and too small in 15 of the 22 where it was neutral. On 6 shifts between two forms of a guest, mostly in heavily doped or implanted samples, r²SCAN's mean miss was 2.55 eV (89%), with every sign right. Most of that miss is from two shifts in SiO₂ between forms of opposite charge, which it made about 2.5 times too large.", "known_error": "In our tests in r²SCAN, a cell about twice as large moved 35 shifts at 16 charged defects by a mean 0.02 eV (1.5% of their mean size) and at most 0.08, and 12 shifts at 6 neutral ones by a mean 0.04 eV (6%) and at most 0.15, at a deep defect in silicon. A cutoff of 600 eV with harder PAW files for the light elements moved 20 shifts by a mean 0.01 eV (0.7%). Like atoms' core levels in the perfect cells differ by up to 0.04 eV, and mostly by under 0.01, so a shift of under 0.1 eV means little. Searching 61 defects again, with three times the random moves, found a lower state at 7 of their 183 stable charges (4%).", "lines": [{"line": "Sn 3d", "atom": "Sn1", "which": "the defect's own Sn", "neighbours_in_r²SCAN": "6 O at 1.93 to 2.17 Å", "Bader_charge_in_r²SCAN_e": 2.5, "against": "the line of Sn_Ga(+1) in the same crystal", "shift_eV": {"r²SCAN": -1.65, "HSE06": -1.72, "PBEsol": -1.56}, "agreement_between_methods": "The three methods agree on the sign. They span 0.16 eV, or 10% of their mean size.", "parts_in_r²SCAN_eV": {"initial_state": -1.66, "screening": 0.01}, "alignment_and_images_included_in_r²SCAN_eV": -0.52, "reference_sites_in_r²SCAN": [{"neighbours": "5 O at 1.97 to 2.12 Å", "Bader_charge_e": 2.44}]}, {"line": "O 1s", "atom": "O2", "which": "part of the defect itself, on no site of O's own or sharing one", "neighbours_in_r²SCAN": "2 Zn at 1.87 to 1.88 Å, 1 Sn at 1.93 Å and 1 O at 2.44 Å", "Bader_charge_in_r²SCAN_e": -1.25, "against": "the mean line of O's sites in the perfect crystal", "shift_eV": {"r²SCAN": -2.14, "HSE06": -2.21, "PBEsol": -1.95}, "agreement_between_methods": "The three methods agree on the sign. They span 0.26 eV, or 12% of their mean size.", "parts_in_r²SCAN_eV": {"initial_state": -2.3, "screening": 0.16}, "alignment_and_images_included_in_r²SCAN_eV": -0.16, "reference_sites_in_r²SCAN": [{"share": 0.25, "neighbours": "2 Ga at 1.88 to 2.15 Å and 2 Zn at 1.97 to 1.98 Å", "Bader_charge_e": -1.3, "shift_from_the_mean_eV": 0.07}, {"share": 0.25, "neighbours": "2 Ga at 1.89 to 1.90 Å and 2 Zn at 1.99 to 2.34 Å", "Bader_charge_e": -1.3, "shift_from_the_mean_eV": 0.27}, {"share": 0.25, "neighbours": "1 Zn at 1.98 Å and 3 In at 2.15 to 2.17 Å", "Bader_charge_e": -1.28, "shift_from_the_mean_eV": -0.24}, {"share": 0.25, "neighbours": "1 Ga at 1.94 Å and 3 In at 2.21 to 2.23 Å", "Bader_charge_e": -1.3, "shift_from_the_mean_eV": -0.1}]}, {"line": "Zn 2p", "atom": "Zn4", "which": "of the Zn at and around the defect, the one with the largest initial-state shift, which is on or near a site of its own, 1.9 Å from the nearest part of the defect", "neighbours_in_r²SCAN": "6 O at 1.88 to 2.30 Å", "Bader_charge_in_r²SCAN_e": 1.35, "against": "the line of Zn in the perfect crystal", "shift_eV": {"r²SCAN": -0.84, "HSE06": -0.88, "PBEsol": -0.81}, "agreement_between_methods": "The three methods agree on the sign. They span 0.07 eV, or 8% of their mean size.", "parts_in_r²SCAN_eV": {"initial_state": -0.82, "screening": -0.02}, "alignment_and_images_included_in_r²SCAN_eV": -0.15, "reference_sites_in_r²SCAN": [{"neighbours": "5 O at 1.97 to 2.34 Å", "Bader_charge_e": 1.33}]}], "structure_in_r²SCAN": {"shape": "One Sn lies on a 5-fold site of Ga, with 6 O at 1.93 to 2.17 Å. One O lies between the sites, with 2 Zn at 1.87 to 1.88 Å, 1 Sn at 1.93 Å and 1 O at 2.44 Å. Those two atoms are 1.93 Å apart.", "largest_force_eV_per_Å": 0.04, "triplet_above_the_closed_shell_at_this_structure_and_k_point_eV": 2.01, "nearest_and_most_shifted_atoms": {"columns": "atom, x, y and z (Å from the defect's middle), Bader charge (e), and initial-state shift (eV; Ga 2p, In 3d, O 1s, Sn 3d and Zn 2p) from its own site in the perfect crystal, or for one of the defect's own atoms from its reference", "rows": ["Sn1 0.814 0.471 -0.220 +2.50 -1.66", "O2 -0.814 -0.471 0.221 -1.25 -2.30", "Zn3 -0.780 -2.305 -0.165 +1.35 -0.80", "Zn4 -2.390 0.478 -0.169 +1.35 -0.82", "O5 2.568 1.491 -0.501 -1.30 -0.01", "O6 -0.663 1.858 -0.575 -1.31 -0.99", "O7 1.280 -1.506 -0.588 -1.31 -0.93", "O8 1.037 0.604 1.836 -1.30 -0.18", "O9 0.959 0.560 -2.385 -1.31 -0.13", "O10 -2.745 -1.590 -0.758 -1.31 -1.05", "O11 -2.415 0.625 1.901 -1.26 -0.56", "O12 -0.668 -2.393 1.921 -1.26 -0.51", "In13 -2.332 -1.334 2.822 +1.94 -0.15", "Zn14 -0.772 1.601 -2.692 +1.34 -0.39", "Zn15 0.984 -1.452 -2.710 +1.34 -0.46", "Ga16 2.580 1.493 -2.643 +1.92 -0.08", "O17 2.734 -2.356 -2.596 -1.31 -0.84", "O18 -4.064 -2.327 -2.943 -1.31 -0.87"]}, "references": {"Sn_Ga(+1)": "One Sn lies on a 5-fold site of Ga, with 5 O at 1.97 to 2.12 Å."}, "primitive_cell_Å": ["6.6346 0.0248 0.0275", "-1.6479 2.8543 0.0000", "1.6985 0.9806 8.6074"], "supercell_matrix": [[-2, -3, 1], [0, 3, -1], [-1, -3, -1]], "nearest_image_Å": 13.2}, "run_times": ["r²SCAN relaxation in VASP, with core levels and a triplet's single point, 2 runs (168 to 169 atoms): 2,987 to 3,264 s each on 16 vCPUs (AMD EPYC).", "r²SCAN relaxation of the perfect cell in VASP, with core levels (168 atoms): 1,183 s on 16 vCPUs (AMD EPYC).", "r²SCAN single point in VASP, and its Bader charges in critic2, 3 runs (168 to 169 atoms): 760 to 1,367 s each on 16 vCPUs (AMD EPYC).", "r²SCAN single points without a core hole and with each, in VASP, from a semilocal warm-up, 4 runs (168 to 169 atoms): 1,094 to 2,516 s each on 16 vCPUs (AMD EPYC).", "HSE06 single point without a core hole, in VASP, from a semilocal warm-up, 3 runs (168 to 169 atoms): 2,800 to 3,851 s each on 16 vCPUs (AMD EPYC, Intel Xeon).", "HSE06 single point with a core hole, in VASP, from a semilocal warm-up, 9 runs (168 to 169 atoms): 2,081 to 4,313 s each on 16 vCPUs (AMD EPYC, Intel Xeon).", "PBEsol single points without a core hole and with each, in VASP, from a semilocal warm-up, 4 runs (168 to 169 atoms): 537 to 3,202 s each on 16 vCPUs (AMD EPYC).", "PBEsol single point without a core hole, in VASP, from a semilocal warm-up (168 atoms): 293 s on 16 vCPUs (AMD EPYC)."]}